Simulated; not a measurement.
{"formula": "In2(C2O4)(SeO3)2·4H2O", "space_group": "P-1", "property": "electric field gradients and quadrupole couplings", "method": {"name": "r²SCAN+rVV10", "program": "dft", "known_error": "In our tests on 74 crystals, 83 quadrupole couplings of various elements lay typically 10% from the measured ones, and within 25% four times in five, though small ones can be far off."}, "notes": ["The gradients are for atoms at rest. Vzz is the tensor's principal value of largest size. A coupling is the size of eQVzz/h, for the isotope's tabulated quadrupole moment Q (Stone, IAEA, INDC(NDS)-0833, 2021). A site's number counts its element's sites in the structure's order.", "Spin–orbit coupling is left out, which can move the gradients at and beside In. In our tests it moved some heavy elements' by next to nothing, and Bi's in Bi₂Se₃ by over half.", "Our tests had no ²H. Where water or a CH₃, NH₃ or NH₄ group turns, a measured coupling is an average, and can be far smaller.", "The remaining notes are on the crystal's structure and ground state.", "The gap in r²SCAN+rVV10 is typically 20 to 30% too narrow, by our tests."], "caution": "Some of these results are doubtful; see the notes after them.", "structure": {"cell": {"a": 5.192, "b": 6.742, "c": 9.393, "alpha": 102.73, "beta": 102.87, "gamma": 105.68}, "sites": [["In", "2i", 0.1153, 0.0386, 0.3283], ["H", "2i", 0.1303, 0.6825, 0.7639], ["H", "2i", 0.1127, 0.4807, 0.908], ["H", "2i", 0.1969, 0.7042, 0.6075], ["H", "2i", 0.3808, 0.6902, 0.9914], ["C", "2i", 0.1476, 0.0824, 0.0182], ["Se", "2i", 0.4629, 0.6618, 0.3556], ["O", "2i", 0.0504, 0.6983, 0.6612], ["O", "2i", 0.1868, 0.6356, 0.9269], ["O", "2i", 0.2193, 0.1333, 0.9078], ["O", "2i", 0.2141, 0.1398, 0.5934], ["O", "2i", 0.2332, 0.7638, 0.2671], ["O", "2i", 0.2971, 0.1545, 0.1546], ["O", "2i", 0.4586, 0.7252, 0.5411]], "relaxed_in": "r²SCAN+rVV10", "starting_structure": "a calculated one from the Materials Project"}, "values": {"sites": {"In": {"Vzz_1e21_V_per_m2": -5.12, "asymmetry": 0.59, "Vzz_axis": "towards a neighbouring O", "isotope": "115In", "quadrupole_coupling_size_MHz": 95.5, "highest_NQR_line_MHz": 15.5}, "H1": {"Vzz_1e21_V_per_m2": 2.59, "asymmetry": 0.12, "isotope": "2H", "quadrupole_coupling_size_MHz": 0.179, "highest_NQR_line_MHz": 0.14}, "H2": {"Vzz_1e21_V_per_m2": 4.01, "asymmetry": 0.1, "isotope": "2H", "quadrupole_coupling_size_MHz": 0.277, "highest_NQR_line_MHz": 0.215}, "H3": {"Vzz_1e21_V_per_m2": 2.74, "asymmetry": 0.13, "isotope": "2H", "quadrupole_coupling_size_MHz": 0.189, "highest_NQR_line_MHz": 0.148}, "H4": {"Vzz_1e21_V_per_m2": 3.79, "asymmetry": 0.12, "isotope": "2H", "quadrupole_coupling_size_MHz": 0.262, "highest_NQR_line_MHz": 0.205}, "C": {"Vzz_1e21_V_per_m2": 3.85, "asymmetry": 0.31}, "Se": {"Vzz_1e21_V_per_m2": -36.6, "asymmetry": 0.08}, "O1": {"Vzz_1e21_V_per_m2": -11.1, "asymmetry": 0.61, "isotope": "17O", "quadrupole_coupling_size_MHz": 6.9, "highest_NQR_line_MHz": 1.95}, "O2": {"Vzz_1e21_V_per_m2": -14.5, "asymmetry": 0.79, "isotope": "17O", "quadrupole_coupling_size_MHz": 9.0, "highest_NQR_line_MHz": 2.47}, "O3": {"Vzz_1e21_V_per_m2": -9.79, "asymmetry": 0.88, "isotope": "17O", "quadrupole_coupling_size_MHz": 6.06, "highest_NQR_line_MHz": 1.64}, "O4": {"Vzz_1e21_V_per_m2": 13.6, "asymmetry": 0.45, "isotope": "17O", "quadrupole_coupling_size_MHz": 8.43, "highest_NQR_line_MHz": 2.44}, "O5": {"Vzz_1e21_V_per_m2": 13.7, "asymmetry": 0.15, "isotope": "17O", "quadrupole_coupling_size_MHz": 8.5, "highest_NQR_line_MHz": 2.54}, "O6": {"Vzz_1e21_V_per_m2": -10.8, "asymmetry": 0.65, "isotope": "17O", "quadrupole_coupling_size_MHz": 6.68, "highest_NQR_line_MHz": 1.87}, "O7": {"Vzz_1e21_V_per_m2": 14.1, "asymmetry": 0.39, "isotope": "17O", "quadrupole_coupling_size_MHz": 8.72, "highest_NQR_line_MHz": 2.54}}}, "ground_state": {"method": "r²SCAN+rVV10", "program": "dft", "energy_above_hull_meV_per_atom": 37, "magnetic_order": "none"}, "notes_on_the_results": {"notes": ["By Löwdin's projections, In's p orbital along the axis of Vzz holds 0.39 electrons, and the two across it 0.38 each on average. These counts move charge from anions to cations, so they compare only between sites with like neighbours, and to about 0.03 electron. In our tests an imbalance of under 0.2 electron followed the gradient poorly.", "Where the asymmetry is near 1, Vzz's sign and axis say little."]}, "run_times": {"this_property": ["r²SCAN+rVV10 single point with electric field gradients (28 atoms, 140 k-points): 19 s on 16 vCPUs (AMD EPYC).", "r²SCAN+rVV10 single point (28 atoms, 140 k-points): 20 s on 16 vCPUs (AMD EPYC).", "Together these used 10 vCPU-minutes."]}}